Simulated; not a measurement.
{"formula": "Rb4In2S5", "space_group": "P-1", "property": "orbital make-up of the electronic states", "method": {"name": "r²SCAN+rVV10, with Löwdin's projections of the states", "program": "our DFT code", "known_error": "In our tests on 61 crystals, our DFT code and VASP agreed within 0.05 eV on a centre and 1 point on a share nine times in ten, but another choice of orbitals often changes a share by 10 to 60% of itself, and typically moves a centre by 0.1 eV, or by 0.3 for an early metal's d and 0.7 for a metal's p."}, "notes": ["Our DFT code projects the states on free atoms' orbitals, made orthogonal by Löwdin's method, and our own script averages over energy, so counts and shares are approximate.", "A shell's centre is the mean energy of the middle 80% of its filled states, over all its element's atoms, and its marks are the means around their 10% and 90% points. Its count includes its share of the bonds, so a formally empty shell has one too.", "Energies are from the valence-band top, and states are counted down to −17 eV. A shell may have gaps between its marks, so its centre is a mean and needn't be a level. Weight in a distant band can pull a mark far out, and the centre too.", "The shares of the highest filled and the lowest empty state are means over any states that are degenerate with them. Those within 0.3 eV can differ, since a flatter band nearby can outweigh that state.", "These states are calculated without spin–orbit coupling, which would split In 5p and Rb 4p.", "The remaining notes are on the crystal's structure and ground state.", "The gap in r²SCAN+rVV10 is typically 20 to 30% too narrow, by our tests."], "caution": "Some of these results are doubtful; see the notes after them.", "structure": {"cell": {"a": 7.529, "b": 9.31, "c": 10.845, "alpha": 73, "beta": 70.46, "gamma": 85.87}, "sites": [["Rb", "2i", 0.0059, 0.2891, 0.4136], ["Rb", "2i", 0.0399, 0.6845, 0.0479], ["Rb", "2i", 0.27, 0.9716, 0.1616], ["Rb", "2i", 0.3813, 0.3204, 0.5887], ["In", "2i", 0.3761, 0.9078, 0.6714], ["In", "2i", 0.4698, 0.5041, 0.159], ["S", "2i", 0.2279, 0.0221, 0.8498], ["S", "2i", 0.2397, 0.6102, 0.3197], ["S", "2i", 0.2847, 0.0196, 0.4588], ["S", "2i", 0.3002, 0.6319, 0.7325], ["S", "2i", 0.3251, 0.3407, 0.0694]], "relaxed_in": "r²SCAN+rVV10", "starting_structure": "a calculated one from the Materials Project"}, "values": {"filled_shells": {"Rb 4p": {"electrons_per_atom": 6.0, "centre_eV": -10.23, "lower_mark_eV": -10.7, "upper_mark_eV": -9.9}, "In 5s": {"electrons_per_atom": 0.9, "centre_eV": -5.8, "lower_mark_eV": -12.2, "upper_mark_eV": -3.9}, "In 5p": {"electrons_per_atom": 1.6, "centre_eV": null, "lower_mark_eV": null, "upper_mark_eV": -1.4}, "S 3p": {"electrons_per_atom": 5.0, "centre_eV": -1.25, "lower_mark_eV": -3.6, "upper_mark_eV": -0.3}}, "shares_within_0.3_eV_of_the_valence_band_top_percent": {"S 3p": 95, "In 5p": 1, "the rest": 4}, "shares_within_0.3_eV_of_the_conduction_band_bottom_percent": {"S 3p": 19, "In 5s": 18, "In 5p": 2, "the rest": 60}, "shares_of_the_highest_filled_state_percent": {"S 3p": 95, "In 5p": 1, "the rest": 4}, "shares_of_the_lowest_empty_state_percent": {"In 5s": 16, "S 3p": 15, "In 5p": 1, "the rest": 67}}, "ground_state": {"method": "r²SCAN+rVV10", "program": "our DFT code", "energy_above_hull_meV_per_atom": 1, "magnetic_order": "none"}, "notes_on_the_results": {"notes": ["Part of In 5p lies far down, among the s bands, which pull its lower mark down to −11.7 eV, and can pull its centre too, which comes out at −5.11 eV, so neither is given as a value.", "The highest energy at which Rb 4p holds most of the states is −9.70 eV, and the next band begins 4.75 eV above that.", "The rest of the states lies in shells that aren't named, such as most elements' outer s, or in no orbital, as between the atoms. At the conduction-band bottom it is so large that the named shells are a poor description. Most metals' empty p shells aren't projected on, so their neighbours' counts and shares take in part of that weight."]}, "run_times": {"this_property": ["Our DFT code, r²SCAN+rVV10 single point with density of states (22 atoms, 36 k-points, 336-point k-mesh for the density of states): 2.6 min on 16 vCPUs (AMD EPYC)."]}}